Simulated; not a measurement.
{"formula": "CsGeI3", "space_group": "R3m", "property": "an insulator's quasiparticle gap, with spin–orbit coupling", "method": {"name": "G₀W₀ with spin–orbit coupling, starting from the crystal as relaxed in r²SCAN+rVV10", "program": "dft", "run_in": "G₀W₀ with spin–orbit coupling", "as_run": ["G₀W₀ from r²SCAN, by the DFT code, on the structure that r²SCAN+rVV10 relaxed in the DFT code, with the screening's full dependence on frequency and without phonons. Each band edge is then moved as spin–orbit coupling moves it in r²SCAN."], "by_quantity": ["band gap, least direct gap: G₀W₀ from r²SCAN, plus r²SCAN's shift by spin–orbit coupling"], "in_general": "One step of many-body perturbation theory corrects the band edges, usually r²SCAN's. With elements beyond Ni, each then moves as spin–orbit coupling moves it in r²SCAN. Excitons and phonons are left out. On 23 heavy-atom crystals it missed measured gaps by 0.2 eV on average and 0.9 at worst, mostly too wide. Beyond those, CsF's was 0.8 too narrow. Copper's filled d levels make gaps about 1 eV too narrow, probably partly because our basis is incomplete. The DFT code calculates the quasiparticle levels, and r²SCAN's with and without the coupling. Our own scripts extrapolate the first in plane waves and k-points, interpolate them onto the crystal's denser bands, and add the coupling's effect.", "caveats": ["No parameter was fitted to measurement, but r²SCAN is G₀W₀'s usual start here because it came nearest to measured gaps in tests, which may have included this crystal."]}, "notes": ["G₀W₀ from r²SCAN, by the DFT code, on the structure that r²SCAN+rVV10 relaxed in the DFT code, with the screening's full dependence on frequency and without phonons. Each band edge is then moved as spin–orbit coupling moves it in r²SCAN."], "values": {"band_gap_by_G₀W₀_plus_r²SCAN's_shift_by_spin–orbit_coupling_in_eV": 1.33, "least_direct_gap_by_G₀W₀_plus_r²SCAN's_shift_by_spin–orbit_coupling_in_eV": 1.33, "excess_of_the_least_direct_gap_over_the_band_gap_by_G₀W₀_plus_r²SCAN's_shift_by_spin–orbit_coupling_in_eV": 0}, "structure": {"cell": {"a": 8.322, "c": 10.51}, "sites": [["Cs", "3a", 0, 0, 0], ["Ge", "3a", 0, 0, 0.4682], ["I", "9b", 0.1657, 0.8343, 0.3367]], "relaxed_in": "r²SCAN+rVV10", "starting_structure": "a measured one from the Crystallography Open Database"}, "notes_on_the_results": {"notes": ["Band gap in G₀W₀, with spin–orbit coupling: 1.33 eV, direct, at the zone-boundary point k = (0, 0, 1.5). Here k is in the reciprocal axes of the conventional cell. Without the coupling the band gap is 1.43 eV. The steps and the error that follow are of that gap.", "In r²SCAN without rVV10, G₀W₀'s two edge states lie 0.84 eV apart. With bare exact exchange in place of r²SCAN's exchange and correlation they would lie 4.6 eV apart, so screening takes back 3.1 eV. The quasiparticles' weights Z are 0.77 at the top and 0.76 at the bottom.", "Convergence: 128 k-points, with the screening and the empty bands cut off at 100 eV, give an unconverged 1.33 eV. Extrapolating the mesh, from 64 and 128 points, changes that by −0.04 eV. Extrapolating the basis, by runs with harder PAW files and cutoffs of up to 260 eV on a coarser mesh, and by a remainder that is fitted to higher cutoffs in small cells, changes it by +0.14 eV. The numerical error is about ±0.06 eV, mostly from the basis."], "on_the_method": {"caveats": ["The numerical error is about ±0.06 eV, mostly from the basis."], "uncertainty_of_the_calculation": {"band gap": "0.06 eV"}}}, "run_times": {"this_calculation": ["G₀W₀@r²SCAN quasiparticle energies with their ground state, 5 runs (5 atoms): from 32 s (2 k-points, 514 bands, 100 eV screening cutoff) to 11 min (2 k-points, 2,037 bands, 260 eV screening cutoff) on 4 vCPUs, summing to 22 min.", "G₀W₀@r²SCAN quasiparticle energies with their ground state, 2 runs (5 atoms, 514 bands, 100 eV screening cutoff): 3.7 min (4×4×4 k-mesh) and 18 min (128 k-points) on 16 vCPUs (AMD EPYC).", "r²SCAN+rVV10 single point with band energies, 2 runs (5 atoms, 108 k-points): 16 s (bands at 2 k-points) and 21 s (bands at 19 k-points) on 4 vCPUs (Intel Xeon).", "r²SCAN single point, 2 runs (5 atoms): 8 s (54 k-points) and 11 s (196 k-points) on 4 vCPUs (Intel Xeon).", "r²SCAN single point with band energies, 4 runs (5 atoms, 108 k-points): from 6 s (bands at 2 k-points) to 27 s (bands at 101 k-points) on 4 vCPUs, summing to 51 s.", "r²SCAN+SOC single point with band energies (5 atoms, 80 k-points, with a search for the band edges over many further k-points): 56 s on 16 vCPUs (AMD EPYC).", "Together these used 7.7 vCPU-hours."]}}